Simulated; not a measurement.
{"material": "amorphous SiO₂/largely crystalline HfO₂ with an oxide layer of 75% Ti and 25% Y", "family": "dipole layers between amorphous silica and largely crystalline hafnia", "design": {"dopant": "Ti", "codopant": "Y", "share": 25}, "added_cations_1e14_per_cm2": {"Ti": 5.44, "Y": 1.81}, "method": "Learned potentials made this structure. NEP89 quenched the two films, and PET-MAD relaxed them, and then, with every mass set to 25 u, melted the middle of the stack at 5000 K, held it at 3200 K for 4.5 ps, cooled it to 1400 K in 9 ps and then to 100 K, and relaxed it. r²SCAN at 500 eV (PAW, Γ point, dipole correction) then relaxed it for up to 12 steps, towards 0.12 eV/Å. Atoms tagged 0 stayed where the potentials put them, and those tagged 2 moved as one body. The undoped stacks' and crystalline oxides' values were calculated beforehand in the DFT code, with the same PAW files. A threshold shift is the vacuum step of a blank, which is the same stack with a layer of HfO₂, less this stack's.", "check_against_measurements": "This method missed its check: for six elements, differences between mean shifts were 0.32 V off, where 0.25 was allowed and predicting no change gives 0.44. That supports a large change's direction, and not its size. The other quantities are unchecked. Measured with Ti alone, in other stacks: about +0.25 V for 1 nm of its oxide (Maeng et al., Applied Physics Letters 96, 082905, 2010). Measured with Y alone, in other stacks: −0.14 V for 0.1 nm of its oxide, and −0.22 V for 0.7 nm (Zheng et al., IEEE Transactions on Electron Devices, 2022).", "limits": "There is no silicon channel, gate metal or fixed charge, and the layer was put at the interface by hand. The potentials have no explicit long-range electrostatics. PET-MAD's energies favour large dipoles more than r²SCAN's do, so it probably exaggerates differences between layers. The slab's free faces can set its gap. The melt's height is fixed by an assumed volume for each oxide, which the added thickness mostly repeats.", "note": "This is one small glass. Its step scatters from glass to glass by 0.6 to 1.2 V, depending on the layer, so only the mean of many is a prediction. A state's shares are as the DFT code divides it among the atoms, and another division would give other shares.", "zero_of_the_shifts": "The blank only adds HfO₂ to HfO₂, which should shift nothing, yet its vacuum step lies 0.26 ± 0.05 V from that of the stack with no layer, for an unknown cause. So the zero of these shifts is unsure by about that much, and those from the blank were mostly more negative than the measured ones. This layer's mean shift is negative from the blank and positive from the stack with no layer, so the calculation doesn't show which way it moves a threshold.", "threshold_shift_of_all_cells_V": {"mean": -0.105, "standard_error": 0.063, "cells": 127, "mean_from_the_stack_with_no_layer": 0.158}, "r2SCAN": {"vacuum_step_hafnia_less_silica_eV": -2.349, "slab_gap_eV": 3.657, "highest_filled_state_shares": {"O": 0.93, "Si": 0.02, "Hf": 0.01, "Ti": 0.03, "Y": 0.0}, "lowest_empty_state_shares": {"O": 0.2, "Si": 0.0, "Hf": 0.04, "Ti": 0.75, "Y": 0.01}, "threshold_shift_V": 1.01, "largest_force_left_eV_per_angstrom": 0.117, "dopants": {"Ti": {"effective_coordination_number": 4.46, "oxygen_bond_angstrom": 1.867, "share_of_its_oxygens_on_Si": 0.29, "share_of_its_oxygens_on_Hf": 0.5}, "Y": {"effective_coordination_number": 4.96, "oxygen_bond_angstrom": 2.274, "share_of_its_oxygens_on_Si": 0.58, "share_of_its_oxygens_on_Hf": 0.33}}, "Si_O_Si_bridges": 43, "oxygens_on_one_Si": 10, "O_O_bonds": 0}, "structure_from_the_learned_potentials": {"cell_angstrom": [10.5, 10.5, 29.0], "elements": "O Si O O O O Si O O O Si O O O Si O O Si O Si O Si O O O Si O Si Si O Si Si O O O O Si O O O O O Si O O O O O Si Si Si Si O O O O O O O O Si O O Si Si Si O O Si O Si O Hf O O O Hf Hf Hf O O O Hf Hf O O O Hf Hf O O Hf O O O O Hf O O Hf Hf Hf O O O O O O Hf O Hf O O O O O Hf O Hf Hf O Hf O Hf O O O O O O Hf O Hf O O O O O Hf Hf O O O O Ti O O O O Ti Ti Y Y O O Ti O O Ti O O O Ti O O O O", "tags": "10101111011001011011101010001011110111000010000100101010010000010110110022222221112212211212111112211222112221112121212121212121221122121211121111111111111111111111111", "positions_angstrom": [[5.618, 2.23, 12.002], [9.276, 6.598, 8.742], [2.706, 7.212, 12.774], [2.996, 5.014, 5.025], [8.082, 2.484, 10.816], [9.155, 8.181, 12.126], [8.927, 4.168, 13.577], [3.024, 8.262, 16.027], [1.563, 6.036, 6.756], [8.832, 6.284, 10.258], [1.968, 7.554, 11.381], [9.256, 2.443, 7.309], [2.486, 1.594, 8.749], [9.122, 10.473, 13.487], [8.118, 1.306, 7.198], [10.117, 1.325, 9.485], [4.172, 4.893, 12.063], [5.619, 5.34, 8.296], [1.99, 4.186, 12.948], [3.414, 9.004, 10.267], [9.13, 5.585, 12.8], [3.418, 9.474, 7.279], [1.79, 1.751, 13.504], [8.483, 7.932, 8.223], [3.148, 0.391, 15.141], [4.455, 5.193, 5.728], [5.246, 6.572, 5.365], [1.819, 4.564, 6.092], [5.532, 8.574, 12.351], [4.248, 5.209, 7.385], [2.095, 1.605, 15.166], [1.033, 2.198, 9.429], [10.092, 3.161, 13.051], [7.61, 3.264, 13.314], [0.328, 7.123, 8.688], [5.786, 7.034, 11.902], [8.454, 9.647, 12.282], [1.348, 2.522, 11.014], [0.644, 3.569, 8.596], [4.739, 2.2, 7.442], [10.146, 8.079, 6.314], [4.772, 8.794, 6.703], [9.515, 6.69, 11.678], [6.522, 4.073, 7.777], [7.016, 1.912, 6.164], [3.622, 9.763, 8.882], [6.17, 6.789, 7.824], [8.444, 10.372, 10.803], [5.922, 2.996, 6.686], [5.887, 7.631, 6.45], [8.491, 1.214, 9.912], [8.675, 8.676, 6.798], [0.75, 1.532, 16.074], [8.685, 10.321, 6.847], [4.697, 9.338, 11.18], [0.257, 4.085, 5.989], [2.465, 3.141, 6.613], [0.62, 6.69, 11.401], [2.119, 8.528, 7.132], [7.323, 1.287, 8.613], [10.026, 3.853, 7.442], [3.101, 0.407, 6.546], [5.366, 3.873, 5.426], [5.437, 5.557, 11.344], [0.922, 7.451, 7.195], [6.962, 3.072, 11.831], [6.747, 4.623, 11.433], [9.201, 5.213, 7.843], [1.074, 2.906, 12.572], [5.147, 5.494, 9.773], [3.167, 1.871, 7.294], [7.318, 8.254, 5.96], [9.816, 2.311, 22.446], [8.461, 9.315, 23.906], [3.21, 5.811, 23.916], [8.46, 5.811, 23.908], [9.828, 5.81, 22.439], [7.159, 4.059, 23.545], [9.828, 9.312, 22.437], [9.589, 5.709, 20.297], [3.093, 7.369, 10.169], [7.09, 5.978, 19.982], [1.914, 7.561, 23.546], [7.165, 7.562, 23.537], [3.913, 3.44, 18.09], [8.402, 0.575, 21.956], [6.011, 2.313, 23.974], [10.413, 2.276, 18.02], [8.143, 7.732, 19.931], [3.152, 4.054, 21.965], [7.078, 7.839, 18.096], [1.906, 0.563, 23.553], [8.746, 2.219, 16.679], [4.255, 0.556, 18.369], [6.923, 2.323, 20.213], [6.9, 9.356, 12.597], [5.625, 9.459, 18.455], [0.758, 2.311, 23.975], [5.681, 4.059, 22.161], [5.534, 2.258, 18.658], [2.995, 4.141, 19.77], [4.576, 5.812, 22.443], [0.432, 4.059, 22.163], [6.02, 5.816, 23.966], [1.688, 7.254, 18.122], [9.514, 2.328, 20.038], [3.165, 7.564, 21.962], [5.68, 0.565, 22.161], [4.564, 2.313, 22.452], [1.863, 9.155, 19.893], [2.988, 0.417, 19.881], [4.346, 5.655, 20.111], [6.022, 9.31, 23.967], [0.475, 9.13, 16.55], [5.691, 7.563, 22.149], [9.435, 0.334, 18.159], [7.159, 0.564, 23.545], [6.797, 0.709, 18.273], [4.576, 9.313, 22.445], [0.332, 9.42, 18.598], [3.202, 2.314, 23.934], [3.061, 7.474, 19.796], [8.403, 4.052, 21.957], [8.066, 4.104, 19.891], [0.769, 5.815, 23.97], [1.881, 6.102, 15.092], [3.21, 9.314, 23.917], [4.064, 2.309, 20.311], [0.432, 0.566, 22.162], [3.151, 0.575, 21.967], [5.886, 6.111, 18.241], [4.317, 9.347, 20.33], [1.907, 4.059, 23.552], [8.452, 2.313, 23.925], [3.011, 2.904, 15.451], [0.443, 7.562, 22.153], [6.6, 4.047, 18.446], [8.416, 7.564, 21.952], [8.15, 0.63, 19.821], [0.277, 5.685, 18.638], [9.582, 9.417, 20.333], [0.768, 9.309, 23.969], [5.532, 9.531, 16.451], [1.816, 5.812, 20.067], [2.88, 5.662, 13.689], [10.28, 6.326, 16.655], [9.57, 7.674, 18.516], [8.445, 8.538, 15.718], [9.219, 4.186, 18.147], [8.587, 7.211, 16.783], [7.826, 3.803, 16.568], [9.34, 0.061, 15.602], [4.043, 2.983, 13.15], [4.546, 7.69, 18.485], [4.754, 8.68, 13.752], [4.385, 4.014, 16.231], [1.993, 9.208, 11.133], [4.476, 5.622, 16.944], [1.431, 7.483, 16.288], [6.009, 3.088, 16.286], [8.838, 4.398, 15.16], [1.324, 0.919, 18.845], [4.197, 9.386, 15.308], [4.357, 4.764, 14.493], [7.011, 9.402, 20.079], [7.351, 5.779, 16.747], [1.247, 3.82, 18.593]]}, "structure_after_r2SCAN": {"cell_angstrom": [10.5, 10.5, 29.0], "elements": "O Si O O O O Si O O O Si O O O Si O O Si O Si O Si O O O Si O Si Si O Si Si O O O O Si O O O O O Si O O O O O Si Si Si Si O O O O O O O O Si O O Si Si Si O O Si O Si O Hf O O O Hf Hf Hf O O O Hf Hf O O O Hf Hf O O Hf O O O O Hf O O Hf Hf Hf O O O O O O Hf O Hf O O O O O Hf O Hf Hf O Hf O Hf O O O O O O Hf O Hf O O O O O Hf Hf O O O O Ti O O O O Ti Ti Y Y O O Ti O O Ti O O O Ti O O O O", "tags": "10101111011001011011101010001011110111000010000100101010010000010110110022222221112212211212111112211222112221112121212121212121221122121211121111111111111111111111111", "positions_angstrom": [[5.802, 2.218, 11.916], [9.276, 6.598, 8.742], [2.771, 7.129, 12.783], [2.996, 5.014, 5.025], [8.266, 2.491, 10.763], [9.208, 8.15, 12.16], [9.105, 4.112, 13.547], [3.354, 7.865, 16.004], [1.563, 6.036, 6.756], [8.873, 6.294, 10.269], [2.054, 7.532, 11.393], [9.256, 2.443, 7.309], [2.486, 1.594, 8.749], [9.247, 10.428, 13.496], [8.118, 1.306, 7.198], [10.172, 1.262, 9.411], [4.406, 4.915, 12.157], [5.619, 5.34, 8.296], [2.19, 4.062, 12.897], [3.479, 8.981, 10.264], [9.281, 5.541, 12.795], [3.418, 9.474, 7.279], [1.968, 1.629, 13.47], [8.483, 7.932, 8.223], [3.152, -0.019, 15.09], [4.455, 5.193, 5.728], [5.246, 6.572, 5.365], [1.819, 4.564, 6.092], [5.68, 8.54, 12.282], [4.248, 5.209, 7.385], [2.335, 1.357, 15.102], [1.048, 2.181, 9.402], [10.268, 3.092, 13.073], [7.762, 3.271, 13.242], [0.328, 7.123, 8.688], [6.026, 7.038, 11.781], [8.552, 9.638, 12.279], [1.388, 2.455, 10.99], [0.644, 3.569, 8.596], [4.739, 2.2, 7.442], [10.146, 8.079, 6.314], [4.772, 8.794, 6.703], [9.594, 6.677, 11.672], [6.522, 4.073, 7.777], [7.016, 1.912, 6.164], [3.622, 9.763, 8.882], [6.17, 6.789, 7.824], [8.541, 10.361, 10.8], [5.922, 2.996, 6.686], [5.887, 7.631, 6.45], [8.562, 1.184, 9.876], [8.675, 8.676, 6.798], [1.021, 1.402, 16.063], [8.685, 10.321, 6.847], [4.797, 9.286, 11.14], [0.257, 4.085, 5.989], [2.465, 3.141, 6.613], [0.689, 6.702, 11.378], [2.119, 8.528, 7.132], [7.323, 1.287, 8.613], [10.026, 3.853, 7.442], [3.101, 0.407, 6.546], [5.366, 3.873, 5.426], [5.605, 5.552, 11.311], [0.922, 7.451, 7.195], [7.132, 3.077, 11.752], [6.912, 4.615, 11.326], [9.201, 5.213, 7.843], [1.23, 2.796, 12.56], [5.149, 5.444, 9.78], [3.167, 1.871, 7.294], [7.318, 8.254, 5.96], [10.116, 2.103, 22.43], [8.761, 9.107, 23.891], [3.51, 5.603, 23.9], [8.761, 5.602, 23.892], [10.129, 5.602, 22.423], [7.459, 3.85, 23.53], [10.129, 9.104, 22.422], [9.892, 5.5, 20.295], [3.15, 7.353, 10.162], [7.393, 5.781, 19.969], [2.214, 7.352, 23.53], [7.466, 7.353, 23.522], [4.195, 3.2, 18.072], [8.702, 0.367, 21.94], [6.311, 2.105, 23.958], [10.715, 2.084, 18.003], [8.422, 7.55, 19.919], [3.453, 3.845, 21.949], [7.358, 7.666, 18.092], [2.206, 0.355, 23.538], [9.034, 2.047, 16.678], [4.538, 0.356, 18.361], [7.22, 2.107, 20.199], [6.985, 9.411, 12.581], [5.905, 9.258, 18.427], [1.058, 2.103, 23.96], [5.982, 3.85, 22.146], [5.83, 2.048, 18.646], [3.3, 3.925, 19.743], [4.876, 5.603, 22.428], [0.733, 3.85, 22.147], [6.321, 5.608, 23.95], [1.955, 7.068, 18.119], [9.814, 2.124, 20.034], [3.465, 7.355, 21.946], [5.98, 0.357, 22.146], [4.864, 2.104, 22.437], [2.161, 8.952, 19.874], [3.281, 0.218, 19.865], [4.646, 5.436, 20.086], [6.322, 9.102, 23.952], [0.78, 8.945, 16.54], [5.991, 7.355, 22.134], [9.73, 0.136, 18.137], [7.459, 0.356, 23.529], [7.09, 0.499, 18.247], [4.876, 9.105, 22.43], [0.63, 9.223, 18.585], [3.502, 2.106, 23.918], [3.339, 7.267, 19.771], [8.703, 3.844, 21.941], [8.361, 3.899, 19.877], [1.069, 5.606, 23.954], [1.976, 5.871, 15.065], [3.51, 9.106, 23.902], [4.371, 2.106, 20.305], [0.732, 0.357, 22.147], [3.451, 0.367, 21.951], [6.169, 5.906, 18.249], [4.611, 9.156, 20.318], [2.208, 3.85, 23.536], [8.753, 2.105, 23.909], [3.432, 2.508, 15.384], [0.743, 7.354, 22.137], [6.887, 3.839, 18.453], [8.716, 7.355, 21.936], [8.445, 0.427, 19.799], [0.567, 5.483, 18.639], [9.881, 9.222, 20.321], [1.068, 9.1, 23.953], [5.722, 9.345, 16.43], [2.12, 5.601, 20.051], [3.028, 5.566, 13.666], [10.528, 6.135, 16.678], [9.854, 7.484, 18.523], [8.719, 8.396, 15.738], [9.512, 3.998, 18.147], [8.863, 7.044, 16.789], [8.114, 3.64, 16.566], [9.592, -0.083, 15.594], [4.226, 2.913, 13.077], [4.835, 7.486, 18.488], [4.917, 8.497, 13.699], [4.666, 3.793, 16.202], [2.101, 9.188, 11.189], [4.767, 5.378, 16.975], [1.676, 7.28, 16.268], [6.32, 2.94, 16.241], [9.064, 4.271, 15.142], [1.607, 0.713, 18.842], [4.382, 9.127, 15.29], [4.451, 4.618, 14.539], [7.298, 9.216, 20.081], [7.641, 5.599, 16.786], [1.538, 3.62, 18.579]]}, "run_times": ["melt and quench of 2 cells with the learned potential PET-MAD, 64 runs (167 atoms): 3,027 to 7,310 s each on 4 vCPUs (AMD EPYC, Intel Xeon).", "r²SCAN relaxation, 128 runs (167 atoms): 113 to 884 s each on 16 vCPUs (AMD EPYC, Intel Xeon).", "HSE06 single point, 4 runs (167 atoms): 478 to 940 s each on 16 vCPUs (AMD EPYC, Intel Xeon)."]}